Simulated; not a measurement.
{"material": "amorphous SiO₂/largely crystalline HfO₂ with an oxide layer of Tl", "family": "dipole layers between amorphous silica and largely crystalline hafnia", "design": {"dopant": "Tl", "codopant": null, "share": 50}, "added_cations_1e14_per_cm2": {"Tl": 7.26}, "method": "Learned potentials made this structure. NEP89 quenched the two films, and PET-MAD relaxed them, and then, with every mass set to 25 u, melted the middle of the stack at 5000 K, held it at 3200 K for 4.5 ps, cooled it to 1400 K in 9 ps and then to 100 K, and relaxed it. r²SCAN at 500 eV (PAW, Γ point, dipole correction) then relaxed it for up to 12 steps, towards 0.12 eV/Å. Atoms tagged 0 stayed where the potentials put them, and those tagged 2 moved as one body. The undoped stacks' and crystalline oxides' values were calculated beforehand in the DFT code, with the same PAW files. A threshold shift is the vacuum step of a blank, which is the same stack with a layer of HfO₂, less this stack's.", "check_against_measurements": "This method missed its check: for six elements, differences between mean shifts were 0.32 V off, where 0.25 was allowed and predicting no change gives 0.44. That supports a large change's direction, and not its size. The other quantities are unchecked. No measured shift was compared for Tl.", "limits": "There is no silicon channel, gate metal or fixed charge, and the layer was put at the interface by hand. The potentials have no explicit long-range electrostatics. PET-MAD's energies favour large dipoles more than r²SCAN's do, so it probably exaggerates differences between layers. The slab's free faces can set its gap. The melt's height is fixed by an assumed volume for each oxide, which the added thickness mostly repeats.", "note": "This is one small glass. Its step scatters from glass to glass by 0.6 to 1.2 V, depending on the layer, so only the mean of many is a prediction. A state's shares are as the DFT code divides it among the atoms, and another division would give other shares.", "zero_of_the_shifts": "The blank only adds HfO₂ to HfO₂, which should shift nothing, yet its vacuum step lies 0.26 ± 0.05 V from that of the stack with no layer, for an unknown cause. So the zero of these shifts is unsure by about that much, and those from the blank were mostly more negative than the measured ones.", "threshold_shift_of_all_cells_V": {"mean": -1.111, "standard_error": 0.082, "cells": 122, "mean_from_the_stack_with_no_layer": -0.859}, "r2SCAN": {"vacuum_step_hafnia_less_silica_eV": -0.924, "slab_gap_eV": 3.553, "highest_filled_state_shares": {"O": 0.63, "Si": 0.03, "Hf": 0.01, "Tl": 0.33}, "lowest_empty_state_shares": {"O": 0.34, "Si": 0.01, "Hf": 0.05, "Tl": 0.6}, "threshold_shift_V": -0.771, "largest_force_left_eV_per_angstrom": 0.252, "dopants": {"Tl": {"effective_coordination_number": 3.87, "oxygen_bond_angstrom": 2.675, "share_of_its_oxygens_on_Si": 0.7, "share_of_its_oxygens_on_Hf": 0.47}}, "Si_O_Si_bridges": 43, "oxygens_on_one_Si": 10, "O_O_bonds": 0}, "structure_from_the_learned_potentials": {"cell_angstrom": [10.5, 10.5, 29.0], "elements": "O O O O O Si Si O O O O O O O Si O O Si O O O Si Si Si Si O O Si O O O Si O Si O O O O O O O Si O O O Si O Si O O Si Si O O Si O Si O O Si Si O O O Si O Si O O Si O Si O O O O Hf Hf O Hf Hf O O O O O O O O Hf O O Hf Hf O Hf O Hf Hf O O O Hf O Hf Hf O Hf O Hf O O O O Hf O Hf Hf O Hf O Hf O Hf O O O O O O O O O O O O O O O Hf Hf Hf O O Tl Tl Tl Tl Tl O Tl O O Tl O Tl", "tags": "000100001100000111100001011101001111100100100110101111101101001110011110211212212211111222212122211111211222112122121222111211122212112221212112111111111111", "positions_angstrom": [[8.595, 2.858, 5.12], [7.49, 2.323, 7.43], [4.572, 2.184, 7.714], [6.402, 9.887, 11.602], [8.938, 7.068, 8.371], [7.246, 3.088, 6.021], [4.482, 1.883, 6.125], [7.182, 4.684, 6.303], [8.272, 3.109, 11.776], [3.906, 0.459, 9.629], [0.291, 10.341, 7.784], [3.583, 8.041, 5.668], [9.866, 8.601, 6.078], [5.073, 6.066, 6.232], [10.054, 2.414, 5.722], [10.101, 4.9, 11.602], [2.108, 4.316, 11.662], [4.716, 1.874, 9.34], [3.619, 2.807, 10.2], [5.875, 2.416, 5.441], [7.478, 7.368, 6.27], [3.532, 6.531, 6.272], [8.811, 2.454, 8.352], [7.322, 9.974, 12.936], [6.568, 6.095, 6.806], [9.054, 3.7, 9.336], [2.371, 8.889, 10.328], [3.656, 4.242, 11.041], [2.935, 6.519, 7.792], [3.567, 5.247, 9.76], [10.207, 0.818, 5.384], [3.209, 9.513, 6.255], [4.752, 4.375, 12.144], [2.188, 8.365, 11.875], [0.941, 9.334, 12.419], [1.83, 6.644, 16.657], [8.982, 1.138, 9.248], [2.65, 5.409, 5.458], [6.499, 6.269, 8.427], [6.094, 2.029, 10.052], [4.184, 0.282, 5.88], [2.167, 3.931, 5.999], [1.009, 5.58, 9.571], [8.343, 9.506, 7.897], [10.048, 2.59, 7.332], [7.718, 6.696, 9.397], [9.996, 1.001, 12.015], [9.527, 10.202, 8.794], [7.885, 5.578, 10.546], [0.786, 3.398, 5.296], [6.052, 8.421, 10.954], [2.908, 7.898, 16.594], [9.968, 9.524, 10.204], [4.893, 8.53, 9.831], [1.061, 5.47, 11.211], [2.064, 4.099, 7.634], [3.602, 9.393, 9.405], [9.567, 2.746, 14.042], [1.741, 9.798, 5.66], [8.811, 4.297, 10.809], [8.673, 8.107, 7.102], [3.147, 9.31, 7.858], [1.438, 6.888, 11.868], [6.464, 9.332, 14.137], [10.05, 9.873, 11.795], [3.262, 2.797, 5.594], [2.335, 5.307, 8.704], [7.4, 8.062, 10.146], [7.704, 1.023, 13.263], [8.94, 2.0, 12.793], [8.79, 9.26, 12.647], [0.245, 10.005, 6.194], [3.88, 2.736, 23.814], [1.83, 7.675, 19.238], [4.629, 4.327, 17.965], [1.438, 2.735, 23.874], [9.159, 0.951, 19.751], [2.587, 4.484, 23.448], [9.087, 7.984, 21.86], [1.064, 9.533, 18.551], [10.499, 6.234, 22.35], [9.128, 9.739, 23.81], [4.576, 6.271, 20.176], [4.094, 7.924, 17.726], [1.93, 4.858, 18.894], [5.075, 9.682, 20.226], [1.84, 2.614, 16.624], [9.127, 2.739, 23.812], [6.686, 2.736, 23.867], [2.586, 0.984, 23.448], [6.367, 0.987, 22.049], [5.188, 1.386, 17.966], [7.833, 4.486, 23.441], [3.73, 4.44, 19.698], [1.438, 9.733, 23.873], [0.001, 2.736, 22.344], [9.09, 0.992, 21.856], [1.146, 2.887, 18.417], [4.213, 1.015, 19.688], [6.323, 6.756, 15.413], [10.058, 8.18, 18.123], [2.74, 2.471, 19.552], [2.586, 7.983, 23.45], [5.186, 2.86, 20.208], [0.472, 6.228, 18.137], [5.249, 6.237, 22.34], [6.363, 4.487, 22.05], [7.834, 7.985, 23.442], [5.897, 7.35, 12.145], [6.261, 3.168, 18.126], [3.839, 0.987, 21.862], [10.327, 9.692, 20.265], [6.687, 6.237, 23.865], [3.88, 9.739, 23.819], [8.725, 8.17, 19.639], [3.838, 7.99, 21.863], [3.775, 8.102, 19.69], [7.836, 0.987, 23.439], [1.115, 0.985, 22.058], [0.002, 9.734, 22.343], [7.931, 2.437, 19.186], [8.915, 4.287, 19.74], [9.251, 6.182, 16.688], [5.249, 2.736, 22.341], [7.24, 4.902, 18.906], [9.828, 6.213, 19.993], [10.31, 2.738, 20.257], [1.113, 4.487, 22.062], [1.44, 6.234, 23.88], [3.882, 6.237, 23.816], [7.914, 9.981, 19.348], [6.688, 9.737, 23.868], [7.33, 7.47, 18.447], [2.782, 10.126, 19.324], [9.084, 4.492, 21.857], [3.836, 4.49, 21.86], [9.128, 6.236, 23.821], [6.97, 3.994, 16.485], [1.115, 7.98, 22.061], [5.225, 7.76, 13.977], [5.248, 9.737, 22.344], [7.33, 5.997, 17.024], [0.141, 0.945, 18.306], [6.365, 7.987, 22.051], [5.285, 2.05, 12.434], [0.208, 1.138, 15.387], [3.418, 4.55, 15.687], [1.384, 1.822, 9.878], [10.258, 7.755, 14.987], [3.652, 7.844, 15.193], [6.465, 9.531, 17.174], [3.528, 8.415, 12.708], [10.12, 4.272, 18.144], [3.618, 0.9, 15.856], [1.967, 9.249, 16.733], [8.032, 4.743, 14.142]]}, "structure_after_r2SCAN": {"cell_angstrom": [10.5, 10.5, 29.0], "elements": "O O O O O Si Si O O O O O O O Si O O Si O O O Si Si Si Si O O Si O O O Si O Si O O O O O O O Si O O O Si O Si O O Si Si O O Si O Si O O Si Si O O O Si O Si O O Si O Si O O O O Hf Hf O Hf Hf O O O O O O O O Hf O O Hf Hf O Hf O Hf Hf O O O Hf O Hf Hf O Hf O Hf O O O O Hf O Hf Hf O Hf O Hf O Hf O O O O O O O O O O O O O O O Hf Hf Hf O O Tl Tl Tl Tl Tl O Tl O O Tl O Tl", "tags": "000100001100000111100001011101001111100100100110101111101101001110011110211212212211111222212122211111211222112122121222111211122212112221212112111111111111", "positions_angstrom": [[8.595, 2.858, 5.12], [7.49, 2.323, 7.43], [4.572, 2.184, 7.714], [6.251, 9.883, 11.625], [8.938, 7.068, 8.371], [7.246, 3.088, 6.021], [4.482, 1.883, 6.125], [7.182, 4.684, 6.303], [8.128, 3.174, 11.718], [3.728, 0.488, 9.647], [0.291, 10.341, 7.784], [3.583, 8.041, 5.668], [9.866, 8.601, 6.078], [5.073, 6.066, 6.232], [10.054, 2.414, 5.722], [10.121, 4.799, 11.577], [2.157, 4.418, 11.696], [4.626, 1.854, 9.328], [3.554, 2.852, 10.151], [5.875, 2.416, 5.441], [7.478, 7.368, 6.27], [3.532, 6.531, 6.272], [8.811, 2.454, 8.352], [7.132, 10.057, 12.98], [6.568, 6.095, 6.806], [9.02, 3.718, 9.316], [2.19, 8.925, 10.286], [3.661, 4.259, 11.011], [2.935, 6.519, 7.792], [3.584, 5.28, 9.754], [10.207, 0.818, 5.384], [3.209, 9.513, 6.255], [4.789, 4.294, 12.084], [1.95, 8.427, 11.832], [0.744, 9.398, 12.408], [1.25, 6.934, 16.622], [8.991, 1.145, 9.242], [2.65, 5.409, 5.458], [6.499, 6.269, 8.427], [5.976, 1.905, 10.096], [4.184, 0.282, 5.88], [2.167, 3.931, 5.999], [1.015, 5.581, 9.572], [8.343, 9.506, 7.897], [10.048, 2.59, 7.332], [7.699, 6.727, 9.404], [9.758, 1.053, 12.02], [9.527, 10.202, 8.794], [7.926, 5.63, 10.56], [0.786, 3.398, 5.296], [5.912, 8.399, 11.017], [2.345, 8.19, 16.596], [9.831, 9.524, 10.238], [4.748, 8.54, 9.899], [1.03, 5.476, 11.208], [2.064, 4.099, 7.634], [3.478, 9.407, 9.424], [9.387, 2.827, 14.031], [1.741, 9.798, 5.66], [8.793, 4.302, 10.796], [8.673, 8.107, 7.102], [3.147, 9.31, 7.858], [1.251, 6.931, 11.848], [6.212, 9.49, 14.174], [9.835, 9.937, 11.825], [3.262, 2.797, 5.594], [2.335, 5.307, 8.704], [7.261, 8.034, 10.201], [7.442, 1.136, 13.211], [8.727, 2.107, 12.808], [8.593, 9.332, 12.71], [0.245, 10.005, 6.194], [3.111, 2.97, 23.833], [1.121, 7.911, 19.234], [3.919, 4.536, 17.982], [0.669, 2.97, 23.894], [8.422, 1.162, 19.769], [1.818, 4.719, 23.468], [8.319, 8.219, 21.879], [0.36, 9.786, 18.525], [9.73, 6.468, 22.369], [8.359, 9.974, 23.829], [3.85, 6.502, 20.211], [3.456, 8.141, 17.8], [1.257, 5.09, 18.852], [4.344, 9.92, 20.248], [1.179, 2.77, 16.688], [8.359, 2.973, 23.832], [5.917, 2.971, 23.886], [1.818, 1.219, 23.467], [5.598, 1.222, 22.068], [4.448, 1.611, 17.989], [7.064, 4.721, 23.46], [3.022, 4.668, 19.712], [0.669, 9.967, 23.892], [-0.768, 2.971, 22.363], [8.321, 1.227, 21.876], [0.43, 3.103, 18.445], [3.474, 1.251, 19.714], [5.788, 6.843, 15.327], [9.395, 8.412, 18.117], [2.006, 2.714, 19.602], [1.818, 8.218, 23.469], [4.455, 3.09, 20.233], [-0.162, 6.48, 18.134], [4.48, 6.471, 22.359], [5.594, 4.722, 22.07], [7.065, 8.22, 23.461], [5.672, 7.402, 12.269], [5.563, 3.384, 18.12], [3.071, 1.222, 21.882], [9.609, 9.917, 20.271], [5.918, 6.472, 23.885], [3.111, 9.974, 23.839], [8.053, 8.372, 19.602], [3.07, 8.225, 21.882], [3.037, 8.342, 19.736], [7.068, 1.222, 23.459], [0.346, 1.22, 22.078], [-0.766, 9.969, 22.362], [7.212, 2.659, 19.206], [8.219, 4.513, 19.748], [8.746, 6.372, 16.641], [4.48, 2.971, 22.36], [6.574, 5.12, 18.855], [9.145, 6.446, 19.998], [9.575, 2.962, 20.284], [0.344, 4.722, 22.082], [0.671, 6.468, 23.9], [3.114, 6.471, 23.836], [7.201, 10.178, 19.347], [5.919, 9.972, 23.887], [6.751, 7.627, 18.326], [2.035, 10.352, 19.399], [8.316, 4.727, 21.877], [3.067, 4.725, 21.879], [8.359, 6.47, 23.841], [6.278, 4.156, 16.474], [0.346, 8.215, 22.08], [4.828, 8.034, 14.044], [4.48, 9.972, 22.364], [6.823, 6.102, 16.94], [-0.584, 1.185, 18.341], [5.596, 8.222, 22.07], [4.929, 1.742, 12.361], [-0.477, 1.138, 15.493], [2.679, 4.699, 15.803], [1.297, 1.818, 10.136], [9.914, 7.194, 14.591], [3.224, 8.244, 15.253], [5.739, 9.706, 17.266], [3.286, 8.512, 12.667], [9.432, 4.499, 18.176], [2.977, 1.122, 15.848], [1.415, 9.54, 16.773], [6.634, 4.942, 13.502]]}, "run_times": ["melt and quench of 2 cells with the learned potential PET-MAD, 64 runs (156 atoms): 1,839 to 5,260 s each on 4 vCPUs (AMD EPYC, Intel Xeon).", "r²SCAN relaxation, 122 runs (156 atoms): 89 to 1,435 s each on 16 vCPUs (AMD EPYC, Intel Xeon).", "HSE06 single point, 4 runs (156 atoms): 441 to 870 s each on 16 vCPUs (AMD EPYC, Intel Xeon)."]}